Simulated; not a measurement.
{"formula": "KMnPO4·H2O", "space_group": "Pmn2_1", "property": "phonon spectrum", "method": {"name": "harmonic phonons by finite displacements in r²SCAN+U", "program": "Our DFT code for the forces and phonopy 4.13 for the interpolation, with our own scripts for the force constants and sums", "known_error": "In our tests of r²SCAN, 11 of 136 crystals with a measured structure had an imaginary mode, and in 7 crystals whose lowest mode was at 20i to 73i cm⁻¹, VASP's lay within 9 cm⁻¹ of it."}, "notes": ["The force constants are from frozen waves at 8 distinct wavevectors, on a superlattice that is at least 9 Å across.", "The LO–TO splitting is from Born charges and ε∞ found by perturbation theory in our DFT code with PBEsol+U, on the crystal as relaxed in PBEsol+U, with a U of 3.9 eV on Mn, so the longitudinal modes and the highest frequency are less sure than the rest.", "The optical frequencies at Γ are without the shift of the longitudinal modes.", "The zone's boundary is listed only where a wave doubles the cell.", "The dispersion's lines are in the reciprocal axes of the conventional cell, and run from Γ up to the wave that doubles the primitive cell. A point with * is interpolated, which is least sure for the lowest branches, and can make a real mode imaginary. At ζ = 0 the longitudinal modes have their shift for that direction. On a superlattice under 10 Å across, a low mode with * can be off by half or more, as one was in our test of HfVGe.", "A negative frequency is an imaginary one.", "Wavevectors q are in the reciprocal axes of the conventional cell.", "The remaining notes are on the crystal's structure and ground state.", "In our tests on oxides of divalent Mn or Ni, the gap in r²SCAN with a U was mostly too narrow, by up to 1.8 eV.", "r²SCAN+U can choose the wrong magnetic order, or give one to a crystal that really has none."], "caution": "Some of these results are doubtful; see the notes after them.", "structure": {"cell": {"a": 5.687, "b": 8.326, "c": 4.864}, "sites": [["K", "2a", 0, 0.0398, 0], ["Mn", "2a", 0, 0.481, 0.111], ["H", "4b", 0.1363, 0.2977, 0.5564], ["P", "2a", 0, 0.7202, 0.546], ["O", "2a", 0, 0.2853, 0.4362], ["O", "2a", 0, 0.6845, 0.8547], ["O", "2a", 0, 0.8998, 0.4934], ["O", "4b", 0.2175, 0.6378, 0.4055]], "relaxed_in": "r²SCAN+U (U = 1.7 eV on Mn)", "starting_structure": "a calculated one from the Materials Project"}, "values": {"has_imaginary_modes": true, "most_imaginary_frequency_cm-1": -76, "most_imaginary_at": "q = (0, 1/2, 1/2)", "highest_frequency_cm-1": 3595, "optical_frequencies_at_gamma_cm-1": [76, 95, 102, 107, 107, 122, 125, 127, 131, 141, 142, 159, 161, 162, 168, 201, 202, 214, 235, 235, 238, 246, 246, 253, 276, 276, 306, 308, 316, 422, 422, 435, 448, 542, 545, 550, 552, 600, 613, 805, 809, 818, 819, 906, 917, 921, 927, 1016, 1030, 1101, 1148, 1585, 1592, 3530, 3535, 3566, 3567], "highest_longitudinal_frequency_at_gamma_cm-1": 3595, "frequencies_at_zone_boundary_cm-1": {"q = (0, 1/2, 1/2)": [-76, -76, 73, 73, 96, 96, 115, 115, 122, 122, 134, 134, 147, 147, 152, 152, 177, 177, 212, 212, 217, 217, 239, 239, 242, 242, 250, 250, 285, 285, 331, 331, 425, 425, 459, 459, 541, 541, 553, 553, 612, 612, 813, 813, 819, 819, 920, 920, 921, 921, 1067, 1067, 1118, 1118, 1601, 1601, 3538, 3538, 3568, 3568], "q = (0, 0, 1/2)": [-74, -74, 90, 90, 96, 96, 104, 104, 122, 122, 128, 128, 146, 146, 150, 150, 173, 173, 212, 212, 217, 217, 232, 232, 249, 249, 250, 250, 292, 292, 331, 331, 425, 425, 457, 457, 541, 541, 553, 553, 612, 612, 808, 808, 819, 819, 920, 920, 922, 922, 1071, 1071, 1115, 1115, 1602, 1602, 3538, 3538, 3568, 3568], "q = (0, 1/2, 0)": [28, 43, 63, 75, 80, 102, 111, 116, 120, 124, 133, 134, 137, 148, 157, 159, 161, 172, 195, 214, 215, 234, 236, 243, 243, 247, 256, 271, 276, 307, 316, 339, 421, 423, 436, 446, 541, 551, 551, 558, 600, 616, 818, 818, 819, 821, 906, 922, 927, 928, 1017, 1032, 1148, 1161, 1586, 1591, 3531, 3534, 3566, 3567], "q = (1/2, 0, 0)": [32, 32, 73, 73, 102, 102, 105, 105, 116, 116, 143, 143, 152, 152, 165, 165, 199, 199, 208, 208, 216, 216, 231, 231, 251, 251, 265, 265, 294, 294, 346, 346, 421, 421, 441, 441, 539, 539, 558, 558, 609, 609, 806, 806, 822, 822, 917, 917, 972, 972, 1032, 1032, 1115, 1115, 1577, 1577, 3530, 3530, 3583, 3583], "q = (1/2, 1/2, 0)": [40, 40, 77, 77, 100, 100, 109, 109, 122, 122, 137, 137, 153, 153, 165, 165, 201, 201, 205, 205, 218, 218, 231, 231, 245, 245, 263, 263, 297, 297, 344, 344, 422, 422, 442, 442, 539, 539, 556, 556, 610, 610, 812, 812, 821, 821, 917, 917, 965, 965, 1029, 1029, 1122, 1122, 1577, 1577, 3530, 3530, 3582, 3582], "q = (1/2, 0, 1/2)": [72, 72, 98, 98, 112, 112, 117, 117, 126, 126, 142, 142, 153, 153, 155, 155, 182, 182, 184, 184, 205, 205, 232, 232, 246, 246, 260, 260, 292, 292, 394, 394, 431, 431, 463, 463, 537, 537, 554, 554, 611, 611, 805, 805, 822, 822, 912, 912, 944, 944, 1056, 1056, 1112, 1112, 1574, 1574, 3534, 3534, 3572, 3572], "q = (1/2, 1/2, 1/2)": [83, 83, 98, 98, 101, 101, 126, 126, 131, 131, 145, 145, 152, 152, 162, 162, 176, 176, 187, 187, 203, 203, 232, 232, 244, 244, 251, 251, 294, 294, 393, 393, 433, 433, 459, 459, 538, 538, 553, 553, 611, 611, 809, 809, 821, 821, 912, 912, 944, 944, 1056, 1056, 1112, 1112, 1574, 1574, 3534, 3534, 3571, 3571]}, "dispersion_cm-1": {"(ζ, 0, 0)": {"ζ = 0": [0, 0, 0, 80, 95, 102, 107, 107, 122, 125, 127, 131, 141, 142, 161, 162, 168, 195, 201, 202, 214, 235, 235, 240, 246, 253, 264, 275, 276, 306, 308, 348, 422, 423, 435, 448, 542, 545, 552, 559, 600, 613, 805, 809, 818, 819, 917, 921, 927, 993, 1016, 1030, 1101, 1148, 1585, 1592, 3530, 3535, 3567, 3595], "ζ = 1/4*": [-29, 34, 78, 89, 90, 95, 109, 110, 118, 121, 128, 136, 149, 149, 163, 167, 171, 193, 203, 205, 213, 227, 232, 247, 253, 253, 266, 267, 277, 300, 330, 349, 420, 424, 436, 445, 540, 542, 555, 559, 604, 612, 805, 808, 820, 821, 916, 919, 945, 987, 1024, 1031, 1104, 1136, 1581, 1585, 3530, 3533, 3573, 3592], "ζ = 7/24*": [-30, 41, 82, 83, 92, 96, 109, 115, 116, 118, 127, 138, 151, 152, 165, 166, 175, 193, 204, 206, 214, 226, 230, 245, 251, 254, 264, 269, 278, 299, 334, 349, 420, 424, 436, 445, 540, 541, 556, 559, 605, 612, 805, 808, 821, 821, 916, 919, 950, 985, 1026, 1032, 1105, 1133, 1579, 1583, 3529, 3532, 3575, 3591], "ζ = 1/2": [32, 32, 73, 73, 102, 102, 105, 105, 116, 116, 143, 143, 152, 152, 165, 165, 199, 199, 208, 208, 216, 216, 231, 231, 251, 251, 265, 265, 294, 294, 346, 346, 421, 421, 441, 441, 539, 539, 558, 558, 609, 609, 806, 806, 822, 822, 917, 917, 972, 972, 1032, 1032, 1115, 1115, 1577, 1577, 3530, 3530, 3583, 3583]}, "(0, ζ, 0)": {"ζ = 0": [0, 0, 0, 76, 95, 102, 107, 109, 122, 127, 131, 138, 141, 159, 160, 162, 168, 169, 201, 202, 214, 235, 236, 238, 246, 246, 253, 275, 277, 308, 316, 337, 422, 422, 435, 448, 542, 550, 552, 557, 600, 616, 809, 818, 819, 824, 906, 921, 927, 927, 1016, 1032, 1148, 1157, 1585, 1592, 3530, 3535, 3566, 3567], "ζ = 1/4*": [18, 28, 48, 70, 89, 99, 109, 116, 119, 125, 134, 135, 142, 155, 158, 159, 162, 170, 198, 209, 214, 234, 236, 240, 245, 247, 255, 273, 277, 308, 316, 338, 421, 422, 436, 447, 541, 550, 551, 557, 600, 616, 813, 818, 819, 824, 906, 921, 927, 928, 1017, 1032, 1148, 1159, 1586, 1592, 3530, 3535, 3566, 3567], "ζ = 1/2": [28, 43, 63, 75, 80, 102, 111, 116, 120, 124, 133, 134, 137, 148, 157, 159, 161, 172, 195, 214, 215, 234, 236, 243, 243, 247, 256, 271, 276, 307, 316, 339, 421, 423, 436, 446, 541, 551, 551, 558, 600, 616, 818, 818, 819, 821, 906, 922, 927, 928, 1017, 1032, 1148, 1161, 1586, 1591, 3531, 3534, 3566, 3567]}, "(0, 0, ζ)": {"ζ = 0": [0, 0, 0, 76, 96, 104, 107, 107, 122, 125, 127, 131, 142, 144, 159, 161, 162, 168, 201, 205, 235, 235, 238, 242, 246, 246, 273, 276, 296, 306, 308, 316, 422, 422, 438, 448, 545, 546, 550, 552, 613, 620, 805, 810, 818, 819, 906, 917, 927, 927, 1030, 1079, 1101, 1154, 1592, 1606, 3535, 3549, 3566, 3567], "ζ = 1/4*": [-49, 54, 66, 80, 82, 104, 108, 111, 113, 124, 129, 134, 143, 148, 149, 154, 164, 167, 201, 209, 218, 220, 230, 241, 251, 252, 256, 264, 299, 299, 321, 326, 423, 424, 448, 453, 539, 545, 551, 553, 613, 617, 806, 809, 819, 819, 911, 919, 924, 925, 1048, 1079, 1103, 1139, 1596, 1605, 3536, 3545, 3567, 3568], "ζ = 11/24*": [-76, -70, 89, 91, 93, 99, 99, 110, 121, 123, 124, 132, 146, 147, 150, 150, 170, 175, 210, 213, 217, 217, 231, 233, 249, 250, 250, 251, 292, 293, 331, 332, 425, 425, 457, 457, 540, 542, 553, 553, 612, 613, 808, 808, 819, 819, 918, 921, 921, 922, 1068, 1073, 1112, 1119, 1601, 1602, 3538, 3539, 3568, 3568], "ζ = 1/2": [-74, -74, 90, 90, 96, 96, 104, 104, 122, 122, 128, 128, 146, 146, 150, 150, 173, 173, 212, 212, 217, 217, 232, 232, 249, 249, 250, 250, 292, 292, 331, 331, 425, 425, 457, 457, 541, 541, 553, 553, 612, 612, 808, 808, 819, 819, 920, 920, 922, 922, 1071, 1071, 1115, 1115, 1602, 1602, 3538, 3538, 3568, 3568]}}, "density_of_states": {"bin_width_cm-1": 200, "percent_of_modes": [31, 22, 13, 3, 13, 7, 0, 3, 0, 0, 0, 0, 0, 0, 0, 0, 0, 7], "percent_imaginary": 0.6}, "mean_frequency_cm-1": null, "zero_point_energy_meV_per_atom": null, "vibrational_entropy_J_per_K_mol_atoms": null, "isochoric_heat_capacity_J_per_K_mol_atoms": null}, "ground_state": {"method": "r²SCAN+U", "program": "our DFT code", "energy_above_hull_meV_per_atom": 0, "magnetic_order": "antiferromagnetic"}, "notes_on_the_results": {"notes": ["There are imaginary modes at 2 of the 8 wavevectors that were calculated. The lowest calculated mode is 76i cm⁻¹ at q = (0, 1/2, 1/2). It has 60% of its kinetic energy on O, 16% on H and 11% on P. H moves furthest. So the crystal would distort at 0 K, unless zero-point motion prevents it. Heat can make such a structure stable, which harmonic phonons can't show.", "The sums over the modes don't count as values, since they need every mode to be real. With every imaginary mode, which is 0.6% of all, taken as a real one of the same size, the sums over the zone give a mean frequency of 661 cm⁻¹, a zero-point energy of 122.9 meV per atom, and at 298 K an entropy of 18.9 and a heat capacity of 16.1 J/(K·mol of atoms). The lowest gap in the spectrum runs from 394 to 420 cm⁻¹.", "The forces are those of its calculated antiferromagnetic order at 0 K."]}, "run_times": {"this_property": ["Our DFT code, r²SCAN+U single point, 151 runs (spin-polarised): from 12 s (20 atoms, 64 k-points) to 41 s (40 atoms, 32 k-points) on 16 vCPUs (AMD EPYC), summing to 63 min.", "Our DFT code, PBEsol+U single point (20 atoms, 36 k-points, spin-polarised): 17 s on 4 vCPUs (AMD EPYC).", "Our DFT code, PBEsol+U single point (20 atoms, 180 k-points, spin-polarised): 17 s on 16 vCPUs (AMD EPYC).", "Our DFT code, PBEsol+U relaxation (20 atoms, 36 k-points, spin-polarised, 8 steps): 17 s on 16 vCPUs (AMD EPYC).", "Our DFT code, PBEsol+U single point with band energies, 3 runs (20 atoms, 180 k-points, spin-polarised): from 16 s (bands at 13 k-points) to 44 s (bands at 96 k-points) on 16 vCPUs (AMD EPYC), summing to 77 s.", "Our DFT code, PBEsol+U DFPT permittivity and Born charges with their ground state (20 atoms, 36 k-points, further k-points of its own for the field's response, spin-polarised): 31 s on 16 vCPUs (AMD EPYC).", "phonopy, phonon spectrum and thermal properties from given force constants (20 atoms): 5 s on 4 vCPUs (AMD EPYC).", "phonopy, phonon density of states from given force constants (20 atoms): 3 s on 4 vCPUs (AMD EPYC).", "phonopy, phonon dispersion from given force constants (20 atoms): 2 s on 4 vCPUs (AMD EPYC).", "Together these used 18 vCPU-hours."]}}